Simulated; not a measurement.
{"formula": "Ag6SiO4(SO4)", "space_group": "I4_1/amd", "property": "a calculation that gave no result", "of": {"calculation": "the electrons' response", "settings": {"functional": "hse06"}}, "method": {"name": "the electrons' response in HSE06, for the crystal as relaxed in r²SCAN", "program": "dft"}, "notes": ["The remaining notes are on the crystal's structure and ground state.", "r²SCAN puts Cu's and Ag's filled d levels too high, so such a compound's gap is typically 0.8 to 1.5 eV too narrow, and can close."], "structure": {"origin_choice": 2, "cell": {"a": 6.932, "c": 18.061}, "sites": [["Ag", "8e", 0, 0.25, 0.1094], ["Ag", "16f", 0.2068, 0, 0], ["Si", "4a", 0, 0.75, 0.125], ["S", "4b", 0, 0.25, 0.375], ["O", "16h", 0, 0.0543, 0.8237], ["O", "16h", 0, 0.0749, 0.4224]], "relaxed_in": "r²SCAN", "starting_structure": "a measured one from the Crystallography Open Database"}, "ground_state": {"method": "r²SCAN", "program": "dft", "energy_above_hull_meV_per_atom": 0, "magnetic_order": "none"}, "notes_on_the_results": {"notes": ["It was stopped before it finished."]}, "run_times": {"this_calculation": ["HSE06 single point (32 atoms, 32 k-points): 4.6 min on 16 vCPUs (Intel Xeon).", "HSE06 DFPT permittivity and Born charges with their ground state, unfinished (32 atoms, 32 k-points): 5.0 h on 16 vCPUs (AMD EPYC).", "Together these used 81 vCPU-hours."]}}